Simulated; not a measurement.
{"formula": "SrCa2InO", "space_group": "P4/mmm", "property": "magnetic moments under pressure", "method": {"name": "r²SCAN+rVV10, from cells of slightly less and more volume with the shape and atoms relaxed, at 0 K", "program": "dft", "known_error": "In our tests of r²SCAN on three strongly magnetic metals, the net moment's fall with pressure was within 12% of the measured one in two of them, but three times too small in YFe₂, and in 29 crystals whose d ln m/d ln V was 1 or more, another meta-GGA found no magnetic order in half, and typically differed by a factor of two in the rest."}, "caution": "The crystal's structure or ground state is in some doubt; see the notes after the results.", "values": {"log_moment_slope_with_log_volume": null, "hydrostatic_bulk_modulus_GPa": 51.0}, "structure": {"cell": {"a": 4.834, "c": 5.219}, "sites": [["Sr", "1a", 0, 0, 0], ["Ca", "2e", 0, 0.5, 0.5], ["In", "1c", 0.5, 0.5, 0], ["O", "1b", 0, 0, 0.5]], "relaxed_in": "r²SCAN+rVV10", "starting_structure": "a calculated one from the Alexandria database"}, "ground_state": {"method": "r²SCAN+rVV10", "program": "dft", "energy_above_hull_meV_per_atom": 36, "magnetic_order": "antiferromagnetic", "kind_of_order_is_decided_in_this_method": false}, "notes_on_the_results": {"notes": ["With 2% less and more volume (steps of 0.02 in ln V), and the shape and atoms relaxed, in the same magnetic order, the pressure changes by +1.06 and −0.98 GPa, which is a bulk modulus of 51.0 GPa. Each 1% of volume changes a by 0.31% and c by 0.39%.", "The moments are too weak for a slope, at 0.049 μB per atom. From the squeezed cell to the stretched one, the integral of the spin density's size is 0.050, 0.049 and 0.048 μB per atom.", "The remaining notes are on the crystal's structure and ground state.", "The magnetic order is undecided, since the lowest states are too close to rank with confidence. Only some starts reach its moments, and DFT often gives such a metal moments that the real one lacks, so this one's may not be real."]}, "run_times": {"this_property": ["r²SCAN+rVV10 relaxation in a fixed cell, 7 runs (10 atoms, 384 k-points, spin-polarised, 1 step): 7 to 29 s each on 16 vCPUs, summing to 1.7 min."]}}